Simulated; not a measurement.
{"material": "amorphous Nb₀.₉La₀.₁O₂.₄ on GaN", "family": "amorphous insulators on GaN and silicon carbide", "design": {"channel": "GaN", "host": "Nb", "guest": "La", "share": 0.1, "nitrogen": 0}, "what": "one periodic stack of amorphous Nb₀.₉La₀.₁O₂.₄ and GaN(0001), with two interfaces", "formula": "Ga120La3Nb27H18N120O81", "method": "Quenched from the melt with the learned potential PET-MAD, and partly relaxed in r²SCAN with the channel's inner planes held. The barriers use this stack's line-up, HSE06 edges for the channel, and dielectric-dependent PBE0 edges for the vibrating glass. The channel is two mirrored halves, whose backs are capped with hydrogen and face each other across a gap.", "check_against_measurements": {"summary": "Barriers for holes were compared with 18 photoemission values from three groups, mostly of simple oxides on GaN. A change of insulator within one group's values was 0.63 eV off, against 1.03 eV for predicting no change, but among the metal oxides alone it was hardly better than predicting no change. Barriers for electrons failed the same check (1.6 eV off, no better than no change), and oxynitrides, the interface's own dipole and the other properties are unchecked.", "properties": {"barrier for holes": {"bar": "missed, with an error in a change of 0.63 eV, where 0.5 was allowed and predicting no change gives 1.03", "least_change_taken_as_resolved": "0.65 eV"}}, "failed": {"barrier for electrons": "an error in a change of 1.63 eV, against a bar of 0.50 and 1.60 for predicting no change"}}, "known_limit": "Against 12 measured cases on GaN and SiC, ten of this method's conduction edges were within about 0.8 eV, as often high as low. MgO's was about 3 eV too low, and that of an oxide of Al and Ti 1.5 eV too high. So a change in the barrier for electrons between insulators was no better than predicting none.", "caveats": ["By our own rule, a cell is partly crystallised if its cations' strongest Bragg peak is over half a perfect crystal's. Glassy ones have 0.15 to 0.4 of it, and some lie between.", "The hybrid's gaps of these glasses can miss those of real films by about 2 eV either way. Silica's is 9.9 eV against a measured 8.9 (Afanas'ev and Stesmans, 2000), and MgO's barriers on GaN are 2.3 eV for holes and 0.1 for electrons, against a measured 1.2 and 2.8 (Supardan and colleagues, 2019)."], "quench_ps": 13.8, "partly_crystallised": false, "strongest_bragg_peak_of_the_cations": 0.26, "barriers_ev": {"electrons": 0.888, "holes": 1.242}, "r2scan_gap_at_one_k_point_ev": 2.377, "largest_force_left_ev_angstrom": 0.085, "structure_from_learned_potential": {"lattice_angstrom": [[9.567, 5.524, 0.0], [-9.567, 5.524, 0.0], [0.0, 0.0, 50.66]], "sites_fractional": [["Ga", 0.9992, 0.5002, 0.553], ["Ga", 0.1608, 0.8294, 0.5534], ["Ga", 0.9965, 0.0015, 0.5537], ["Ga", 0.1644, 0.3336, 0.5529], ["Ga", 0.3282, 0.6649, 0.553], ["Ga", 0.3313, 0.1675, 0.5544], ["Ga", 0.4954, 0.4991, 0.5538], ["Ga", 0.6621, 0.8337, 0.5519], ["Ga", 0.4953, 0.0027, 0.5548], ["Ga", 0.6615, 0.3313, 0.5548], ["Ga", 0.832, 0.6662, 0.5533], ["Ga", 0.8295, 0.1698, 0.554], ["N", 0.1636, 0.6658, 0.5401], ["N", 0.327, 0.9987, 0.5418], ["N", 0.1641, 0.1657, 0.5417], ["N", 0.3313, 0.5002, 0.5404], ["N", 0.4948, 0.8349, 0.542], ["N", 0.4976, 0.3335, 0.5412], ["N", 0.6636, 0.6649, 0.5413], ["N", 0.8303, 0.003, 0.5412], ["N", 0.6614, 0.1657, 0.541], ["N", 0.83, 0.4988, 0.5419], ["N", 0.9963, 0.8347, 0.541], ["N", 0.998, 0.333, 0.5407], ["Ga", 0.1662, 0.6665, 0.5021], ["Ga", 0.3326, 0.9999, 0.503], ["Ga", 0.1667, 0.1664, 0.5028], ["Ga", 0.3333, 0.5, 0.5023], ["Ga", 0.4989, 0.834, 0.5028], ["Ga", 0.5, 0.3334, 0.5028], ["Ga", 0.6662, 0.6658, 0.5026], ["Ga", 0.8335, 0.0012, 0.5026], ["Ga", 0.6659, 0.1666, 0.5028], ["Ga", 0.8326, 0.4994, 0.5029], ["Ga", 0.9998, 0.8337, 0.5026], ["Ga", 0.9997, 0.3331, 0.5024], ["N", 0.0, 0.5, 0.4899], ["N", 0.1667, 0.8333, 0.4899], ["N", 0.0, 0.0, 0.4899], ["N", 0.1667, 0.3333, 0.4899], ["N", 0.3333, 0.6667, 0.4899], ["N", 0.3333, 0.1667, 0.4899], ["N", 0.5, 0.5, 0.4899], ["N", 0.6667, 0.8333, 0.4899], ["N", 0.5, 0.0, 0.4899], ["N", 0.6667, 0.3333, 0.4899], ["N", 0.8333, 0.6667, 0.4899], ["N", 0.8333, 0.1667, 0.4899], ["Ga", 0.0, 0.5, 0.4513], ["Ga", 0.1667, 0.8333, 0.4513], ["Ga", 0.0, 0.0, 0.4513], ["Ga", 0.1667, 0.3333, 0.4513], ["Ga", 0.3333, 0.6667, 0.4513], ["Ga", 0.3333, 0.1667, 0.4513], ["Ga", 0.5, 0.5, 0.4513], ["Ga", 0.6667, 0.8333, 0.4513], ["Ga", 0.5, 0.0, 0.4513], ["Ga", 0.6667, 0.3333, 0.4513], ["Ga", 0.8333, 0.6667, 0.4513], ["Ga", 0.8333, 0.1667, 0.4513], ["N", 0.1667, 0.6667, 0.4387], ["N", 0.3333, 1.0, 0.4387], ["N", 0.1667, 0.1667, 0.4387], ["N", 0.3333, 0.5, 0.4387], ["N", 0.5, 0.8333, 0.4387], ["N", 0.5, 0.3333, 0.4387], ["N", 0.6667, 0.6667, 0.4387], ["N", 0.8333, 1.0, 0.4387], ["N", 0.6667, 0.1667, 0.4387], ["N", 0.8333, 0.5, 0.4387], ["N", 0.0, 0.8333, 0.4387], ["N", 1.0, 0.3333, 0.4387], ["Ga", 0.1667, 0.6667, 0.4], ["Ga", 0.3333, 1.0, 0.4], ["Ga", 0.1667, 0.1667, 0.4], ["Ga", 0.3333, 0.5, 0.4], ["Ga", 0.5, 0.8333, 0.4], ["Ga", 0.5, 0.3333, 0.4], ["Ga", 0.6667, 0.6667, 0.4], ["Ga", 0.8333, 1.0, 0.4], ["Ga", 0.6667, 0.1667, 0.4], ["Ga", 0.8333, 0.5, 0.4], ["Ga", 0.0, 0.8333, 0.4], ["Ga", 1.0, 0.3333, 0.4], ["N", 0.0, 0.5, 0.3874], ["N", 0.1667, 0.8333, 0.3874], ["N", 0.0, 0.0, 0.3874], ["N", 0.1667, 0.3333, 0.3874], ["N", 0.3333, 0.6667, 0.3874], ["N", 0.3333, 0.1667, 0.3874], ["N", 0.5, 0.5, 0.3874], ["N", 0.6667, 0.8333, 0.3874], ["N", 0.5, 0.0, 0.3874], ["N", 0.6667, 0.3333, 0.3874], ["N", 0.8333, 0.6667, 0.3874], ["N", 0.8333, 0.1667, 0.3874], ["Ga", 0.0, 0.5, 0.3488], ["Ga", 0.1667, 0.8333, 0.3488], ["Ga", 0.0, 0.0, 0.3488], ["Ga", 0.1667, 0.3333, 0.3488], ["Ga", 0.3333, 0.6667, 0.3488], ["Ga", 0.3333, 0.1667, 0.3488], ["Ga", 0.5, 0.5, 0.3488], ["Ga", 0.6667, 0.8333, 0.3488], ["Ga", 0.5, 0.0, 0.3488], ["Ga", 0.6667, 0.3333, 0.3488], ["Ga", 0.8333, 0.6667, 0.3488], ["Ga", 0.8333, 0.1667, 0.3488], ["N", 0.1667, 0.6667, 0.3361], ["N", 0.3333, 1.0, 0.3361], ["N", 0.1667, 0.1667, 0.3361], ["N", 0.3333, 0.5, 0.3361], ["N", 0.5, 0.8333, 0.3361], ["N", 0.5, 0.3333, 0.3361], ["N", 0.6667, 0.6667, 0.3361], ["N", 0.8333, 1.0, 0.3361], ["N", 0.6667, 0.1667, 0.3361], ["N", 0.8333, 0.5, 0.3361], ["N", 0.0, 0.8333, 0.3361], ["N", 1.0, 0.3333, 0.3361], ["H", 0.3333, 1.0, 0.316], ["H", 0.1667, 0.1667, 0.316], ["H", 0.3333, 0.5, 0.316], ["H", 0.5, 0.8333, 0.316], ["H", 0.6667, 0.6667, 0.316], ["H", 0.6667, 0.1667, 0.316], ["H", 0.8333, 0.5, 0.316], ["H", 0.0, 0.8333, 0.316], ["H", 1.0, 0.3333, 0.316], ["Ga", 0.9992, 0.5003, 0.0003], ["Ga", 0.1665, 0.8332, 0.0005], ["Ga", 0.0069, 0.0038, 0.9982], ["Ga", 0.1654, 0.3342, 0.0016], ["Ga", 0.3352, 0.6723, 0.9997], ["Ga", 0.3347, 0.1702, 0.0011], ["Ga", 0.5047, 0.5054, 0.9994], ["Ga", 0.6689, 0.8398, 0.0008], ["Ga", 0.5027, 0.0041, 0.001], ["Ga", 0.67, 0.3355, 0.0009], ["Ga", 0.8331, 0.6717, 0.9999], ["Ga", 0.8343, 0.1673, 0.0022], ["N", 0.1656, 0.6657, 0.0129], ["N", 0.3337, 0.0032, 0.0129], ["N", 0.169, 0.1694, 0.0131], ["N", 0.3363, 0.5036, 0.0112], ["N", 0.5019, 0.837, 0.0134], ["N", 0.5027, 0.3381, 0.0127], ["N", 0.6658, 0.6704, 0.0128], ["N", 0.8401, 0.0019, 0.0127], ["N", 0.668, 0.1698, 0.0135], ["N", 0.834, 0.5049, 0.0122], ["N", 0.0014, 0.8357, 0.0123], ["N", 0.9997, 0.3355, 0.0141], ["Ga", 0.1665, 0.6663, 0.0512], ["Ga", 0.3334, 0.0004, 0.0513], ["Ga", 0.1664, 0.1663, 0.0514], ["Ga", 0.3343, 0.501, 0.0508], ["Ga", 0.5004, 0.8337, 0.0515], ["Ga", 0.5003, 0.3342, 0.0512], ["Ga", 0.6664, 0.667, 0.0512], ["Ga", 0.8349, 0.9999, 0.0512], ["Ga", 0.6666, 0.167, 0.0517], ["Ga", 0.8337, 0.501, 0.051], ["Ga", 0.0002, 0.834, 0.0509], ["Ga", 0.9999, 0.3339, 0.0519], ["N", 0.0, 0.5, 0.0639], ["N", 0.1667, 0.8333, 0.0639], ["N", 0.0, 0.0, 0.0639], ["N", 0.1667, 0.3333, 0.0639], ["N", 0.3333, 0.6667, 0.0639], ["N", 0.3333, 0.1667, 0.0639], ["N", 0.5, 0.5, 0.0639], ["N", 0.6667, 0.8333, 0.0639], ["N", 0.5, 0.0, 0.0639], ["N", 0.6667, 0.3333, 0.0639], ["N", 0.8333, 0.6667, 0.0639], ["N", 0.8333, 0.1667, 0.0639], ["Ga", 0.0, 0.5, 0.1025], ["Ga", 0.1667, 0.8333, 0.1025], ["Ga", 0.0, 0.0, 0.1025], ["Ga", 0.1667, 0.3333, 0.1025], ["Ga", 0.3333, 0.6667, 0.1025], ["Ga", 0.3333, 0.1667, 0.1025], ["Ga", 0.5, 0.5, 0.1025], ["Ga", 0.6667, 0.8333, 0.1025], ["Ga", 0.5, 0.0, 0.1025], ["Ga", 0.6667, 0.3333, 0.1025], ["Ga", 0.8333, 0.6667, 0.1025], ["Ga", 0.8333, 0.1667, 0.1025], ["N", 0.1667, 0.6667, 0.1152], ["N", 0.3333, 1.0, 0.1152], ["N", 0.1667, 0.1667, 0.1152], ["N", 0.3333, 0.5, 0.1152], ["N", 0.5, 0.8333, 0.1152], ["N", 0.5, 0.3333, 0.1152], ["N", 0.6667, 0.6667, 0.1152], ["N", 0.8333, 1.0, 0.1152], ["N", 0.6667, 0.1667, 0.1152], ["N", 0.8333, 0.5, 0.1152], ["N", 0.0, 0.8333, 0.1152], ["N", 1.0, 0.3333, 0.1152], ["Ga", 0.1667, 0.6667, 0.1538], ["Ga", 0.3333, 1.0, 0.1538], ["Ga", 0.1667, 0.1667, 0.1538], ["Ga", 0.3333, 0.5, 0.1538], ["Ga", 0.5, 0.8333, 0.1538], ["Ga", 0.5, 0.3333, 0.1538], ["Ga", 0.6667, 0.6667, 0.1538], ["Ga", 0.8333, 1.0, 0.1538], ["Ga", 0.6667, 0.1667, 0.1538], ["Ga", 0.8333, 0.5, 0.1538], ["Ga", 0.0, 0.8333, 0.1538], ["Ga", 1.0, 0.3333, 0.1538], ["N", 0.0, 0.5, 0.1664], ["N", 0.1667, 0.8333, 0.1664], ["N", 0.0, 0.0, 0.1664], ["N", 0.1667, 0.3333, 0.1664], ["N", 0.3333, 0.6667, 0.1664], ["N", 0.3333, 0.1667, 0.1664], ["N", 0.5, 0.5, 0.1664], ["N", 0.6667, 0.8333, 0.1664], ["N", 0.5, 0.0, 0.1664], ["N", 0.6667, 0.3333, 0.1664], ["N", 0.8333, 0.6667, 0.1664], ["N", 0.8333, 0.1667, 0.1664], ["Ga", 0.0, 0.5, 0.2051], ["Ga", 0.1667, 0.8333, 0.2051], ["Ga", 0.0, 0.0, 0.2051], ["Ga", 0.1667, 0.3333, 0.2051], ["Ga", 0.3333, 0.6667, 0.2051], ["Ga", 0.3333, 0.1667, 0.2051], ["Ga", 0.5, 0.5, 0.2051], ["Ga", 0.6667, 0.8333, 0.2051], ["Ga", 0.5, 0.0, 0.2051], ["Ga", 0.6667, 0.3333, 0.2051], ["Ga", 0.8333, 0.6667, 0.2051], ["Ga", 0.8333, 0.1667, 0.2051], ["N", 0.1667, 0.6667, 0.2177], ["N", 0.3333, 1.0, 0.2177], ["N", 0.1667, 0.1667, 0.2177], ["N", 0.3333, 0.5, 0.2177], ["N", 0.5, 0.8333, 0.2177], ["N", 0.5, 0.3333, 0.2177], ["N", 0.6667, 0.6667, 0.2177], ["N", 0.8333, 1.0, 0.2177], ["N", 0.6667, 0.1667, 0.2177], ["N", 0.8333, 0.5, 0.2177], ["N", 0.0, 0.8333, 0.2177], ["N", 1.0, 0.3333, 0.2177], ["H", 0.3333, 1.0, 0.2378], ["H", 0.1667, 0.1667, 0.2378], ["H", 0.3333, 0.5, 0.2378], ["H", 0.5, 0.8333, 0.2378], ["H", 0.6667, 0.6667, 0.2378], ["H", 0.6667, 0.1667, 0.2378], ["H", 0.8333, 0.5, 0.2378], ["H", 0.0, 0.8333, 0.2378], ["H", 1.0, 0.3333, 0.2378], ["O", 0.1771, 0.1709, 0.6347], ["O", 0.6324, 0.7528, 0.8746], ["O", 0.2942, 0.6311, 0.5887], ["Nb", 0.886, 0.9012, 0.7418], ["O", 0.2375, 0.0976, 0.6872], ["Nb", 0.1666, 0.4906, 0.6099], ["O", 0.3093, 0.0133, 0.9272], ["O", 0.639, 0.1863, 0.85], ["O", 0.9546, 0.7623, 0.8652], ["O", 0.9749, 0.4647, 0.9643], ["O", 0.926, 0.4865, 0.7009], ["O", 0.9771, 0.9707, 0.672], ["Nb", 0.1602, 0.0266, 0.6533], ["O", 0.4772, 0.6137, 0.7322], ["O", 0.7768, 0.8808, 0.7125], ["O", 0.8797, 0.5082, 0.755], ["Nb", 0.7531, 0.6769, 0.8715], ["Nb", 0.8202, 0.832, 0.6051], ["O", 0.3309, 0.5895, 0.8817], ["O", 0.0501, 0.0492, 0.733], ["O", 0.1855, 0.8352, 0.9646], ["O", 0.1291, 0.7859, 0.5885], ["O", 0.3505, 0.2029, 0.9641], ["O", 0.479, 0.2934, 0.8319], ["O", 0.9812, 0.3495, 0.6326], ["O", 0.2853, 0.6054, 0.6902], ["O", 0.3712, 0.1216, 0.8762], ["O", 0.6541, 0.2003, 0.6343], ["Nb", 0.5137, 0.3397, 0.9466], ["O", 0.5491, 0.0686, 0.8066], ["O", 0.4727, 0.3224, 0.6331], ["O", 0.6569, 0.4601, 0.7215], ["O", 0.7707, 0.8173, 0.6402], ["O", 0.1309, 0.3193, 0.9659], ["Nb", 0.3488, 0.3482, 0.6141], ["O", 0.9709, 0.988, 0.5906], ["O", 0.5432, 0.336, 0.911], ["O", 0.3229, 0.7851, 0.9113], ["O", 0.8496, 0.6829, 0.6883], ["O", 0.6545, 0.3183, 0.5912], ["La", 0.0698, 0.4422, 0.6755], ["O", 0.7755, 0.7489, 0.8319], ["O", 0.0831, 0.276, 0.7017], ["O", 0.1267, 0.4464, 0.9184], ["O", 0.9919, 0.9737, 0.8163], ["O", 0.8432, 0.6857, 0.591], ["Nb", 0.6035, 0.0082, 0.838], ["O", 0.5907, 0.9559, 0.9167], ["Nb", 0.1724, 0.0701, 0.933], ["O", 0.3829, 0.3845, 0.8748], ["Nb", 0.8016, 0.8103, 0.6779], ["O", 0.8133, 0.6969, 0.9645], ["O", 0.6527, 0.3301, 0.964], ["O", 0.1707, 0.3408, 0.5897], ["O", 0.2839, 0.2697, 0.7438], ["O", 0.8296, 0.1637, 0.9661], ["O", 0.4823, 0.8913, 0.8644], ["La", 0.4999, 0.4417, 0.7544], ["O", 0.5356, 0.5098, 0.961], ["O", 0.0007, 0.4916, 0.5898], ["O", 0.0746, 0.9606, 0.9061], ["O", 0.5955, 0.6997, 0.678], ["Nb", 0.013, 0.8303, 0.8285], ["O", 0.1929, 0.899, 0.8376], ["O", 0.6974, 0.6055, 0.7814], ["O", 0.8587, 0.5115, 0.6276], ["O", 0.6708, 0.8236, 0.5882], ["O", 0.4668, 0.4801, 0.59], ["Nb", 0.4333, 0.5817, 0.6974], ["O", 0.9135, 0.7505, 0.7397], ["Nb", 0.0231, 0.6796, 0.6171], ["O", 0.4782, 0.0283, 0.5907], ["O", 0.3674, 0.388, 0.6957], ["Nb", 0.6052, 0.2596, 0.8143], ["Nb", 0.7497, 0.0234, 0.9361], ["O", 0.0521, 0.0207, 0.9627], ["Nb", 0.3459, 0.8628, 0.9465], ["O", 0.8232, 0.2004, 0.5894], ["La", 0.2198, 0.8912, 0.8837], ["Nb", 0.0057, 0.3393, 0.9453], ["Nb", 0.204, 0.2176, 0.711], ["Nb", 0.7719, 0.8942, 0.8125], ["O", 0.5024, 0.0047, 0.9647], ["O", 0.7925, 0.0427, 0.8354], ["O", 0.5276, 0.6836, 0.9228], ["Nb", 0.8146, 0.3227, 0.614], ["O", 0.7571, 0.6548, 0.9092], ["O", 0.6792, 0.8588, 0.9644], ["O", 0.5865, 0.845, 0.8142], ["O", 0.9721, 0.6953, 0.8017], ["O", 0.3306, 0.0365, 0.6381], ["O", 0.3425, 0.7123, 0.9646], ["Nb", 0.7079, 0.7253, 0.9393], ["Nb", 0.8113, 0.5346, 0.7868], ["O", 0.811, 0.9185, 0.7749], ["O", 0.1424, 0.6272, 0.6342], ["Nb", 0.2199, 0.3854, 0.8928], ["O", 0.2302, 0.2525, 0.9188], ["O", 0.6096, 0.3369, 0.7805], ["Nb", 0.8434, 0.5642, 0.7199], ["O", 0.3468, 0.1907, 0.5911], ["O", 0.038, 0.8326, 0.6366], ["O", 0.2816, 0.4584, 0.6344], ["O", 0.8165, 0.9069, 0.9236], ["Nb", 0.476, 0.7547, 0.8936], ["O", 0.8861, 0.1894, 0.9196], ["Nb", 0.4829, 0.1545, 0.6152], ["O", 0.6736, 0.4934, 0.8644], ["O", 0.0916, 0.2925, 0.8706], ["O", 0.7914, 0.4145, 0.8164], ["Nb", 0.4878, 0.3043, 0.8712]]}, "structure_after_r2scan": {"lattice_angstrom": [[9.567, 5.524, 0.0], [-9.567, 5.524, 0.0], [0.0, 0.0, 50.66]], "sites_fractional": [["Ga", 0.0014, 0.4992, 0.553], ["Ga", 0.1624, 0.828, 0.5531], ["Ga", 0.9985, 0.0006, 0.5536], ["Ga", 0.1661, 0.3325, 0.553], ["Ga", 0.3297, 0.6632, 0.553], ["Ga", 0.3332, 0.1661, 0.5543], ["Ga", 0.4969, 0.4974, 0.5538], ["Ga", 0.6647, 0.8327, 0.5523], ["Ga", 0.4973, 0.0014, 0.5544], ["Ga", 0.6638, 0.33, 0.5549], ["Ga", 0.8335, 0.6654, 0.5534], ["Ga", 0.8316, 0.1689, 0.5539], ["N", 0.1657, 0.6645, 0.5399], ["N", 0.3287, 0.9977, 0.5416], ["N", 0.1662, 0.1652, 0.5416], ["N", 0.333, 0.4989, 0.5404], ["N", 0.497, 0.8333, 0.5421], ["N", 0.4997, 0.3323, 0.5413], ["N", 0.665, 0.6637, 0.5413], ["N", 0.8319, 0.002, 0.5412], ["N", 0.6635, 0.1649, 0.5409], ["N", 0.8321, 0.4981, 0.5419], ["N", 0.9978, 0.8336, 0.5408], ["N", 0.0001, 0.3322, 0.5406], ["Ga", 0.1665, 0.6663, 0.5021], ["Ga", 0.3327, 0.9999, 0.5029], ["Ga", 0.1669, 0.1665, 0.5028], ["Ga", 0.3334, 0.4998, 0.5024], ["Ga", 0.4992, 0.8337, 0.5029], ["Ga", 0.5003, 0.3332, 0.5029], ["Ga", 0.6663, 0.6656, 0.5027], ["Ga", 0.8336, 0.0011, 0.5027], ["Ga", 0.6663, 0.1666, 0.5028], ["Ga", 0.8329, 0.4994, 0.503], ["Ga", 0.9998, 0.8335, 0.5025], ["Ga", 0.0001, 0.3331, 0.5025], ["N", 0.0, 0.5, 0.4899], ["N", 0.1667, 0.8333, 0.4899], ["N", 0.0, 0.0, 0.4899], ["N", 0.1667, 0.3333, 0.4899], ["N", 0.3333, 0.6667, 0.4899], ["N", 0.3333, 0.1667, 0.4899], ["N", 0.5, 0.5, 0.4899], ["N", 0.6667, 0.8333, 0.4899], ["N", 0.5, 0.0, 0.4899], ["N", 0.6667, 0.3333, 0.4899], ["N", 0.8333, 0.6667, 0.4899], ["N", 0.8333, 0.1667, 0.4899], ["Ga", 0.0, 0.5, 0.4513], ["Ga", 0.1667, 0.8333, 0.4513], ["Ga", 0.0, 0.0, 0.4513], ["Ga", 0.1667, 0.3333, 0.4513], ["Ga", 0.3333, 0.6667, 0.4513], ["Ga", 0.3333, 0.1667, 0.4513], ["Ga", 0.5, 0.5, 0.4513], ["Ga", 0.6667, 0.8333, 0.4513], ["Ga", 0.5, 0.0, 0.4513], ["Ga", 0.6667, 0.3333, 0.4513], ["Ga", 0.8333, 0.6667, 0.4513], ["Ga", 0.8333, 0.1667, 0.4513], ["N", 0.1667, 0.6667, 0.4387], ["N", 0.3333, 1.0, 0.4387], ["N", 0.1667, 0.1667, 0.4387], ["N", 0.3333, 0.5, 0.4387], ["N", 0.5, 0.8333, 0.4387], ["N", 0.5, 0.3333, 0.4387], ["N", 0.6667, 0.6667, 0.4387], ["N", 0.8333, 1.0, 0.4387], ["N", 0.6667, 0.1667, 0.4387], ["N", 0.8333, 0.5, 0.4387], ["N", 0.0, 0.8333, 0.4387], ["N", 1.0, 0.3333, 0.4387], ["Ga", 0.1667, 0.6667, 0.4], ["Ga", 0.3333, 1.0, 0.4], ["Ga", 0.1667, 0.1667, 0.4], ["Ga", 0.3333, 0.5, 0.4], ["Ga", 0.5, 0.8333, 0.4], ["Ga", 0.5, 0.3333, 0.4], ["Ga", 0.6667, 0.6667, 0.4], ["Ga", 0.8333, 1.0, 0.4], ["Ga", 0.6667, 0.1667, 0.4], ["Ga", 0.8333, 0.5, 0.4], ["Ga", 0.0, 0.8333, 0.4], ["Ga", 1.0, 0.3333, 0.4], ["N", 0.0, 0.5, 0.3874], ["N", 0.1667, 0.8333, 0.3874], ["N", 0.0, 0.0, 0.3874], ["N", 0.1667, 0.3333, 0.3874], ["N", 0.3333, 0.6667, 0.3874], ["N", 0.3333, 0.1667, 0.3874], ["N", 0.5, 0.5, 0.3874], ["N", 0.6667, 0.8333, 0.3874], ["N", 0.5, 0.0, 0.3874], ["N", 0.6667, 0.3333, 0.3874], ["N", 0.8333, 0.6667, 0.3874], ["N", 0.8333, 0.1667, 0.3874], ["Ga", 0.0, 0.5, 0.3488], ["Ga", 0.1667, 0.8333, 0.3488], ["Ga", 0.0, 0.0, 0.3488], ["Ga", 0.1667, 0.3333, 0.3488], ["Ga", 0.3333, 0.6667, 0.3488], ["Ga", 0.3333, 0.1667, 0.3488], ["Ga", 0.5, 0.5, 0.3488], ["Ga", 0.6667, 0.8333, 0.3488], ["Ga", 0.5, 0.0, 0.3488], ["Ga", 0.6667, 0.3333, 0.3488], ["Ga", 0.8333, 0.6667, 0.3488], ["Ga", 0.8333, 0.1667, 0.3488], ["N", 0.1667, 0.6667, 0.3361], ["N", 0.3333, 1.0, 0.3361], ["N", 0.1667, 0.1667, 0.3361], ["N", 0.3333, 0.5, 0.3361], ["N", 0.5, 0.8333, 0.3361], ["N", 0.5, 0.3333, 0.3361], ["N", 0.6667, 0.6667, 0.3361], ["N", 0.8333, 1.0, 0.3361], ["N", 0.6667, 0.1667, 0.3361], ["N", 0.8333, 0.5, 0.3361], ["N", 0.0, 0.8333, 0.3361], ["N", 1.0, 0.3333, 0.3361], ["H", 0.3333, 1.0, 0.316], ["H", 0.1667, 0.1667, 0.316], ["H", 0.3333, 0.5, 0.316], ["H", 0.5, 0.8333, 0.316], ["H", 0.6667, 0.6667, 0.316], ["H", 0.6667, 0.1667, 0.316], ["H", 0.8333, 0.5, 0.316], ["H", 0.0, 0.8333, 0.316], ["H", 1.0, 0.3333, 0.316], ["Ga", 0.9995, 0.5002, 0.0001], ["Ga", 0.1711, 0.8363, 0.9981], ["Ga", 0.0057, 0.0011, 0.9991], ["Ga", 0.1644, 0.3324, 0.0008], ["Ga", 0.335, 0.6725, 0.9994], ["Ga", 0.3354, 0.1669, 0.0019], ["Ga", 0.5012, 0.5013, 0.0], ["Ga", 0.6692, 0.8367, 0.0009], ["Ga", 0.5077, 0.0032, 0.9996], ["Ga", 0.6694, 0.3345, 0.0008], ["Ga", 0.8325, 0.6708, 0.9992], ["Ga", 0.8374, 0.1662, 0.0036], ["N", 0.1657, 0.6679, 0.0119], ["N", 0.3388, 0.001, 0.0124], ["N", 0.1694, 0.1685, 0.0131], ["N", 0.3339, 0.5028, 0.0112], ["N", 0.5028, 0.8359, 0.0132], ["N", 0.5023, 0.3356, 0.0132], ["N", 0.6653, 0.6675, 0.0128], ["N", 0.8398, 0.999, 0.0135], ["N", 0.6697, 0.1693, 0.0133], ["N", 0.834, 0.5041, 0.0118], ["N", 0.0034, 0.8331, 0.0119], ["N", 0.0014, 0.3369, 0.0142], ["Ga", 0.1664, 0.6672, 0.0507], ["Ga", 0.334, 0.9994, 0.051], ["Ga", 0.1664, 0.1666, 0.0514], ["Ga", 0.3336, 0.5008, 0.0506], ["Ga", 0.5003, 0.8338, 0.0513], ["Ga", 0.5003, 0.3338, 0.0515], ["Ga", 0.6666, 0.6668, 0.0512], ["Ga", 0.8346, 0.9991, 0.0516], ["Ga", 0.6661, 0.1666, 0.0516], ["Ga", 0.8337, 0.5011, 0.0508], ["Ga", 0.0008, 0.8332, 0.0505], ["Ga", 0.0006, 0.3345, 0.052], ["N", 0.0, 0.5, 0.0639], ["N", 0.1667, 0.8333, 0.0639], ["N", 0.0, 0.0, 0.0639], ["N", 0.1667, 0.3333, 0.0639], ["N", 0.3333, 0.6667, 0.0639], ["N", 0.3333, 0.1667, 0.0639], ["N", 0.5, 0.5, 0.0639], ["N", 0.6667, 0.8333, 0.0639], ["N", 0.5, 0.0, 0.0639], ["N", 0.6667, 0.3333, 0.0639], ["N", 0.8333, 0.6667, 0.0639], ["N", 0.8333, 0.1667, 0.0639], ["Ga", 0.0, 0.5, 0.1025], ["Ga", 0.1667, 0.8333, 0.1025], ["Ga", 0.0, 0.0, 0.1025], ["Ga", 0.1667, 0.3333, 0.1025], ["Ga", 0.3333, 0.6667, 0.1025], ["Ga", 0.3333, 0.1667, 0.1025], ["Ga", 0.5, 0.5, 0.1025], ["Ga", 0.6667, 0.8333, 0.1025], ["Ga", 0.5, 0.0, 0.1025], ["Ga", 0.6667, 0.3333, 0.1025], ["Ga", 0.8333, 0.6667, 0.1025], ["Ga", 0.8333, 0.1667, 0.1025], ["N", 0.1667, 0.6667, 0.1152], ["N", 0.3333, 1.0, 0.1152], ["N", 0.1667, 0.1667, 0.1152], ["N", 0.3333, 0.5, 0.1152], ["N", 0.5, 0.8333, 0.1152], ["N", 0.5, 0.3333, 0.1152], ["N", 0.6667, 0.6667, 0.1152], ["N", 0.8333, 1.0, 0.1152], ["N", 0.6667, 0.1667, 0.1152], ["N", 0.8333, 0.5, 0.1152], ["N", 0.0, 0.8333, 0.1152], ["N", 1.0, 0.3333, 0.1152], ["Ga", 0.1667, 0.6667, 0.1538], ["Ga", 0.3333, 1.0, 0.1538], ["Ga", 0.1667, 0.1667, 0.1538], ["Ga", 0.3333, 0.5, 0.1538], ["Ga", 0.5, 0.8333, 0.1538], ["Ga", 0.5, 0.3333, 0.1538], ["Ga", 0.6667, 0.6667, 0.1538], ["Ga", 0.8333, 1.0, 0.1538], ["Ga", 0.6667, 0.1667, 0.1538], ["Ga", 0.8333, 0.5, 0.1538], ["Ga", 0.0, 0.8333, 0.1538], ["Ga", 1.0, 0.3333, 0.1538], ["N", 0.0, 0.5, 0.1664], ["N", 0.1667, 0.8333, 0.1664], ["N", 0.0, 0.0, 0.1664], ["N", 0.1667, 0.3333, 0.1664], ["N", 0.3333, 0.6667, 0.1664], ["N", 0.3333, 0.1667, 0.1664], ["N", 0.5, 0.5, 0.1664], ["N", 0.6667, 0.8333, 0.1664], ["N", 0.5, 0.0, 0.1664], ["N", 0.6667, 0.3333, 0.1664], ["N", 0.8333, 0.6667, 0.1664], ["N", 0.8333, 0.1667, 0.1664], ["Ga", 0.0, 0.5, 0.2051], ["Ga", 0.1667, 0.8333, 0.2051], ["Ga", 0.0, 0.0, 0.2051], ["Ga", 0.1667, 0.3333, 0.2051], ["Ga", 0.3333, 0.6667, 0.2051], ["Ga", 0.3333, 0.1667, 0.2051], ["Ga", 0.5, 0.5, 0.2051], ["Ga", 0.6667, 0.8333, 0.2051], ["Ga", 0.5, 0.0, 0.2051], ["Ga", 0.6667, 0.3333, 0.2051], ["Ga", 0.8333, 0.6667, 0.2051], ["Ga", 0.8333, 0.1667, 0.2051], ["N", 0.1667, 0.6667, 0.2177], ["N", 0.3333, 1.0, 0.2177], ["N", 0.1667, 0.1667, 0.2177], ["N", 0.3333, 0.5, 0.2177], ["N", 0.5, 0.8333, 0.2177], ["N", 0.5, 0.3333, 0.2177], ["N", 0.6667, 0.6667, 0.2177], ["N", 0.8333, 1.0, 0.2177], ["N", 0.6667, 0.1667, 0.2177], ["N", 0.8333, 0.5, 0.2177], ["N", 0.0, 0.8333, 0.2177], ["N", 1.0, 0.3333, 0.2177], ["H", 0.3333, 1.0, 0.2378], ["H", 0.1667, 0.1667, 0.2378], ["H", 0.3333, 0.5, 0.2378], ["H", 0.5, 0.8333, 0.2378], ["H", 0.6667, 0.6667, 0.2378], ["H", 0.6667, 0.1667, 0.2378], ["H", 0.8333, 0.5, 0.2378], ["H", 0.0, 0.8333, 0.2378], ["H", 1.0, 0.3333, 0.2378], ["O", 0.1822, 0.1632, 0.6347], ["O", 0.6312, 0.7277, 0.8733], ["O", 0.297, 0.6265, 0.5886], ["Nb", 0.9016, 0.8861, 0.7408], ["O", 0.2509, 0.086, 0.6865], ["Nb", 0.1707, 0.4875, 0.6102], ["O", 0.3406, 0.0076, 0.9242], ["O", 0.672, 0.1397, 0.8473], ["O", 0.9726, 0.7552, 0.8643], ["O", 0.9804, 0.4698, 0.9636], ["O", 0.935, 0.4699, 0.6993], ["O", 0.9893, 0.9587, 0.6726], ["Nb", 0.1665, 0.0178, 0.6529], ["O", 0.4955, 0.5896, 0.7337], ["O", 0.791, 0.8681, 0.7119], ["O", 0.9001, 0.4912, 0.7538], ["Nb", 0.7668, 0.6693, 0.8711], ["Nb", 0.8275, 0.8316, 0.6055], ["O", 0.3349, 0.5478, 0.8857], ["O", 0.0668, 0.0369, 0.733], ["O", 0.2097, 0.8724, 0.9622], ["O", 0.1315, 0.7806, 0.5878], ["O", 0.3491, 0.1765, 0.9649], ["O", 0.5261, 0.2845, 0.8338], ["O", 0.9866, 0.3471, 0.6326], ["O", 0.3016, 0.5949, 0.6923], ["O", 0.4174, 0.1116, 0.8755], ["O", 0.6576, 0.1936, 0.6339], ["Nb", 0.5039, 0.3283, 0.9474], ["O", 0.5475, 0.0268, 0.8062], ["O", 0.4769, 0.3165, 0.6326], ["O", 0.6702, 0.4452, 0.7227], ["O", 0.7783, 0.8175, 0.6406], ["O", 0.1227, 0.313, 0.9655], ["Nb", 0.3512, 0.3411, 0.614], ["O", 0.9762, 0.9863, 0.5902], ["O", 0.5378, 0.3415, 0.9115], ["O", 0.3099, 0.7534, 0.9099], ["O", 0.8582, 0.6666, 0.6873], ["O", 0.6598, 0.3164, 0.5911], ["La", 0.0888, 0.4273, 0.6764], ["O", 0.7858, 0.7169, 0.8314], ["O", 0.0931, 0.2581, 0.7024], ["O", 0.109, 0.4003, 0.9168], ["O", 0.9933, 0.9274, 0.8095], ["O", 0.8462, 0.684, 0.5908], ["Nb", 0.6021, 0.9554, 0.8352], ["O", 0.5532, 0.9188, 0.9184], ["Nb", 0.1769, 0.026, 0.938], ["O", 0.3588, 0.3369, 0.8709], ["Nb", 0.8114, 0.7963, 0.6777], ["O", 0.8072, 0.69, 0.9637], ["O", 0.6498, 0.3265, 0.964], ["O", 0.1721, 0.3365, 0.5896], ["O", 0.3097, 0.2571, 0.7425], ["O", 0.8421, 0.1574, 0.9677], ["O", 0.4749, 0.8475, 0.863], ["La", 0.5191, 0.424, 0.7578], ["O", 0.5064, 0.4815, 0.963], ["O", 0.0047, 0.4889, 0.5896], ["O", 0.0812, 0.9157, 0.9112], ["O", 0.6062, 0.6799, 0.6785], ["Nb", 0.024, 0.7995, 0.827], ["O", 0.2067, 0.8839, 0.8356], ["O", 0.726, 0.5827, 0.7829], ["O", 0.861, 0.5069, 0.6267], ["O", 0.6778, 0.8221, 0.5885], ["O", 0.4672, 0.4742, 0.5898], ["Nb", 0.4474, 0.5653, 0.6989], ["O", 0.929, 0.7354, 0.7383], ["Nb", 0.0271, 0.6739, 0.6165], ["O", 0.4834, 0.025, 0.5901], ["O", 0.3717, 0.374, 0.693], ["Nb", 0.6322, 0.2259, 0.8158], ["Nb", 0.7183, 0.0282, 0.9388], ["O", 0.0439, 0.0024, 0.9637], ["Nb", 0.3704, 0.8652, 0.9418], ["O", 0.8287, 0.1992, 0.5892], ["La", 0.2361, 0.8843, 0.8819], ["Nb", 0.9905, 0.33, 0.9457], ["Nb", 0.2179, 0.202, 0.7109], ["Nb", 0.7764, 0.8516, 0.8091], ["O", 0.5383, 0.0058, 0.9629], ["O", 0.7968, 0.9967, 0.8312], ["O", 0.5511, 0.6763, 0.9229], ["Nb", 0.8188, 0.3193, 0.6142], ["O", 0.797, 0.6916, 0.9082], ["O", 0.6821, 0.8576, 0.9648], ["O", 0.5868, 0.7961, 0.8119], ["O", 0.9873, 0.6495, 0.8044], ["O", 0.3362, 0.0276, 0.6371], ["O", 0.3406, 0.7189, 0.9645], ["Nb", 0.735, 0.7549, 0.9376], ["Nb", 0.8298, 0.4971, 0.7867], ["O", 0.8085, 0.8929, 0.7718], ["O", 0.1478, 0.6248, 0.6337], ["Nb", 0.2073, 0.3287, 0.895], ["O", 0.2302, 0.2093, 0.9206], ["O", 0.6333, 0.3102, 0.7818], ["Nb", 0.8563, 0.5489, 0.7192], ["O", 0.3485, 0.185, 0.5909], ["O", 0.0402, 0.8275, 0.6354], ["O", 0.284, 0.4521, 0.6343], ["O", 0.8156, 0.9424, 0.9238], ["Nb", 0.4706, 0.7222, 0.8931], ["O", 0.8256, 0.1993, 0.922], ["Nb", 0.4871, 0.1488, 0.615], ["O", 0.6861, 0.4818, 0.8685], ["O", 0.0729, 0.2244, 0.8747], ["O", 0.8202, 0.3719, 0.8155], ["Nb", 0.4971, 0.297, 0.8725]]}, "definitions": "The barrier for holes is the channel's valence edge less the insulator's, and that for electrons is the insulator's conduction edge less the channel's. By our own rule, the glass's valence edge passes over one filled level for every 20 anions, which in oxides usually puts it 0.2 to 0.7 eV under the highest, and with nitrogen can put it further. Its conduction edge passes over up to as many empty levels that are spread over fewer than ten atoms.", "run_times": ["r²SCAN and HSE06 on the channel's crystal (4 atoms): 11 s on 16 vCPUs (Intel Xeon).", "melt, quench and vibrations of the glass with PET-MAD, 6 runs (102 atoms): 761 to 2,335 s each on 4 vCPUs (AMD EPYC, Intel Xeon).", "r²SCAN relaxation of the glass in the DFT code, 6 runs (102 atoms): 216 to 1,239 s each on 16 vCPUs (AMD EPYC, Intel Xeon).", "levels of the glass in the DFT code, once with HSE06 and twice with dielectric-dependent PBE0, 6 runs (102 atoms): 311 to 1,180 s each on 16 vCPUs (AMD EPYC, Intel Xeon).", "melt and quench of the insulator on the channel with PET-MAD, 10 runs (279 atoms): 1,283 to 3,893 s each on 16 vCPUs (AMD EPYC).", "r²SCAN relaxation of the stack in the DFT code, 10 runs (369 atoms): 440 to 789 s each on 16 vCPUs (AMD EPYC, Intel Xeon)."]}